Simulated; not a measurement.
{"formula": "Co3MnO8", "space_group": "R-3m", "property": "orbital make-up of the electronic states", "method": {"name": "r²SCAN+U+rVV10 (U = 2.3 eV on Co and 1.7 eV on Mn), with Löwdin's projections of the states", "program": "our DFT code", "known_error": "In our tests on eleven compounds of Cr to Ni, VASP's U, which acts on other orbitals than our DFT code's, gave the d states 1 to 9 points more of the valence edge, in one made the lowest empty state another band's, and moved the d states' centre up by up to 0.4 eV and the anion's p down by up to 0.6 in the five where those were compared, while another choice of orbitals often changes a share by 10 to 60% of itself."}, "notes": ["Our DFT code projects the states on free atoms' orbitals, made orthogonal by Löwdin's method, and our own script averages over energy, so counts and shares are approximate.", "A shell's centre is the mean energy of the middle 80% of its filled states, over all its element's atoms, and its marks are the means around their 10% and 90% points. Its count includes its share of the bonds, so a formally empty shell has one too.", "What a shell has below the lowest energy that is counted, as in the 2s bands of N, O and F, is left out, so its count can be short.", "Energies are from the valence-band top, and states are counted down to −12 eV. A shell may have gaps between its marks, so its centre is a mean and needn't be a level. Weight in a distant band can pull a mark far out, and the centre too.", "The U lowers the filled states of the shell that it acts on and raises the empty ones, so these figures depend on its size.", "The shares of the highest filled and the lowest empty state are means over any states that are degenerate with them. Those within 0.3 eV can differ, since a flatter band nearby can outweigh that state.", "The rest of the states lies in shells that aren't named, such as most elements' outer s, or in no orbital, as between the atoms. Most metals' empty p shells aren't projected on, so their neighbours' counts and shares take in part of that weight.", "The remaining notes are on the crystal's structure and ground state.", "In our tests on oxides, the gap in r²SCAN with a U missed measured ones by 0.5 eV on average, and was about as often too wide as too narrow.", "r²SCAN+U+rVV10 can choose the wrong magnetic order, or give one to a crystal that really has none."], "caution": "The crystal's structure or ground state is in some doubt; see the notes after the results.", "structure": {"cell": {"a": 5.641, "c": 13.144}, "sites": [["Co", "9d", 0.5, 0, 0.5], ["Mn", "3b", 0, 0, 0.5], ["O", "6c", 0, 0, 0.2374], ["O", "18h", 0.1648, 0.8352, 0.0955]], "relaxed_in": "r²SCAN+U+rVV10 (U = 2.3 eV on Co and 1.7 eV on Mn)", "starting_structure": "a calculated one from the Alexandria database"}, "values": {"filled_shells": {"Co 3d": {"electrons_per_atom": 6.9, "centre_eV": -3.55, "lower_mark_eV": -5.9, "upper_mark_eV": -1.0}, "Mn 3d": {"electrons_per_atom": 4.8, "centre_eV": -3.79, "lower_mark_eV": -6.1, "upper_mark_eV": -1.3}, "O 2p": {"electrons_per_atom": 4.8, "centre_eV": -2.96, "lower_mark_eV": -5.7, "upper_mark_eV": -0.6}}, "shares_within_0.3_eV_of_the_valence_band_top_percent": {"O 2p": 84, "Co 3d": 13, "Mn 3d": 1, "the rest": 1}, "shares_within_0.3_eV_of_the_conduction_band_bottom_percent": {"Co 3d": 74, "O 2p": 19, "Mn 3d": 4, "the rest": 3}, "shares_of_the_highest_filled_state_percent": {"O 2p": 89, "Co 3d": 9, "Mn 3d": 1, "the rest": 1}, "shares_of_the_lowest_empty_state_percent": {"Co 3d": 78, "O 2p": 14, "Mn 3d": 5, "the rest": 3}}, "ground_state": {"method": "r²SCAN+U+rVV10", "program": "our DFT code", "energy_above_hull_meV_per_atom": 175, "magnetic_order": "antiferromagnetic"}, "notes_on_the_results": {"notes": ["The remaining notes are on the crystal's structure and ground state.", "Another structure of this formula, one from the Materials Project in space group P6_3mc, lies 17 meV per atom below the crystal.", "The electrons with a U may settle in several states, and this is the lowest that a search found in this cell."]}, "run_times": {"this_property": ["Our DFT code, r²SCAN+U+rVV10 single point with density of states (24 atoms, 100 k-points, 700-point k-mesh for the density of states, spin-polarised): 6.4 min on 16 vCPUs (Intel Xeon)."]}}